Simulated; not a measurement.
{"series": "Single impacts of an atom at 25 eV on bare amorphous InGaZnO₄, along the normal, aimed at a point 0.1 Å from the highest In atom", "what_changes": "the projectile", "about": "These values are gathered from the members' own records, and the series may have further members that aren't given here. A pair of members is compared in the methods that have both. The methods disagree on it if two put it in opposite orders, each by more than any stated margin, and it's otherwise too close to tell if one is within that margin. Signs are counted likewise. A percentage is null where the mean size is within the margin. Agreement between methods doesn't show that they're right.", "quantities": [{"quantity": "the share of its energy that the projectile takes away, in %", "methods_and_checks": ["Each value is from one trajectory of a neutral atom into a slab at rest, by Born–Oppenheimer dynamics in VASP in the functional that is named. It hasn't been checked against measurements. The periodic cells are small, which can change what leaves and the damage. Such cells were tested against much larger ones with Ar, on a learned potential. Where either cell lost an atom off its top, both lost as many in about 70%. The counts of broken bonds differed by 28% of their mean. Bonds are judged by distance."], "members": [{"member": "H", "note": "In r²SCAN: The H is reflected, and keeps 24.13 eV (96.5% of its energy). Nothing else leaves within 70 fs. No bond is left broken or new. Its own record lists a doubt.", "r²SCAN": 96.5}, {"member": "O", "note": "In r²SCAN: The O is reflected, and keeps 13.52 eV (54.1% of its energy). Nothing else leaves within 527 fs. Once relaxed, atoms of the slab that have moved by over 1 Å: 1 Ga and 1 O (the deepest began 1.2 Å beneath the host's top). The furthest move is 2.51 Å. Bonds between its remaining atoms that are broken: 1 In–O and 1 Zn–O. New ones: 1 Zn–O, 1 In–O and 1 Ga–O (1.94 to 2.23 Å). Its own record lists a doubt.", "r²SCAN": 54.1}, {"member": "F", "note": "In r²SCAN: The F is reflected, and keeps 11.67 eV (46.7% of its energy). Nothing else leaves within 207 fs. The computing time ran out before the impact was over, so the slab wasn't relaxed. The run in r²SCAN was stopped early, at 207 fs. Its own record lists a doubt.", "r²SCAN": 46.7}, {"member": "Cl", "note": "In r²SCAN: The Cl is reflected, and keeps 5.96 eV (23.9% of its energy). Nothing else leaves within 240 fs. The computing time ran out before the impact was over, so the slab wasn't relaxed. The run in r²SCAN was stopped early, at 240 fs. Its own record lists a doubt.", "r²SCAN": 23.9}, {"member": "Ar", "note": "In r²SCAN: The Ar is reflected, and keeps 8.32 eV (33.3% of its energy). Nothing else leaves within 541 fs. Once relaxed, atoms of the slab that have moved by over 1 Å: 1 Ga and 2 O (the deepest began 2.6 Å beneath the host's top). The furthest move is 2.79 Å. Bonds between its remaining atoms that are broken: 2 In–O. New ones: 1 Zn–O, 1 In–O and 1 Ga–O (1.97 to 2.15 Å).", "r²SCAN": 33.3}, {"member": "Kr", "note": "In r²SCAN: The Kr is reflected, and keeps 2.87 eV (11.5% of its energy). Nothing else leaves within 552 fs. The computing time ran out before the slab could be relaxed. Its own record lists a doubt.", "r²SCAN": 11.5}, {"member": "Xe", "note": "In r²SCAN: The Xe is reflected, and keeps 0.78 eV (3.1% of its energy). Nothing else leaves within 563 fs. Once relaxed, atoms of the slab that have moved by over 1 Å: 1 Ga, 2 In and 4 O (the deepest began 4.2 Å beneath the host's top). The furthest move is 2.16 Å. Bonds between its remaining atoms that are broken: 3 In–O, 1 Zn–O and 1 Ga–O. New ones: 6 In–O, 2 Ga–O and 1 Zn–O (1.97 to 2.33 Å). Its own record lists a doubt.", "r²SCAN": 3.1}]}, {"quantity": "the projectile's greatest depth beneath the host's highest atom, in Å", "methods_and_checks": ["Each value is from one trajectory of a neutral atom into a slab at rest, by Born–Oppenheimer dynamics in VASP in the functional that is named. It hasn't been checked against measurements."], "members": [{"member": "H", "note": "Its own record lists a doubt.", "r²SCAN": 0.37}, {"member": "O", "note": "Its own record lists a doubt.", "r²SCAN": -0.05}, {"member": "F", "note": "The run in r²SCAN was stopped early, at 207 fs. Its own record lists a doubt.", "r²SCAN": -0.05}, {"member": "Cl", "note": "The run in r²SCAN was stopped early, at 240 fs. Its own record lists a doubt.", "r²SCAN": -0.25}, {"member": "Ar", "r²SCAN": -0.29}, {"member": "Kr", "note": "Its own record lists a doubt.", "r²SCAN": -0.34}, {"member": "Xe", "note": "Its own record lists a doubt.", "r²SCAN": -0.36}]}, {"quantity": "the greatest kinetic energy of any of the slab's atoms, in eV", "methods_and_checks": ["Each value is from one trajectory of a neutral atom into a slab at rest, by Born–Oppenheimer dynamics in VASP in the functional that is named. It hasn't been checked against measurements."], "members": [{"member": "H", "note": "Its own record lists a doubt.", "r²SCAN": 0.84}, {"member": "O", "note": "Its own record lists a doubt.", "r²SCAN": 10.05}, {"member": "F", "note": "The run in r²SCAN was stopped early, at 207 fs. Its own record lists a doubt.", "r²SCAN": 10.95}, {"member": "Cl", "note": "The run in r²SCAN was stopped early, at 240 fs. Its own record lists a doubt.", "r²SCAN": 14.25}, {"member": "Ar", "r²SCAN": 12.04}, {"member": "Kr", "note": "Its own record lists a doubt.", "r²SCAN": 14.28}, {"member": "Xe", "note": "Its own record lists a doubt.", "r²SCAN": 13.94}]}, {"quantity": "the potential energy at the step with the greatest force on the projectile, in eV", "methods_and_checks": ["Single points in VASP on structures from one r²SCAN trajectory for each member, counted from the slab at rest and the projectile far away. All the methods share those structures, and what an impact leaves is partly chance, so their agreement doesn't make a jump between members a trend. No such energy has been checked against a measurement."], "members": [{"member": "H", "note": "Its own record lists a doubt.", "r²SCAN": 24.65, "r²SCAN+rVV10": 24.61, "PBEsol": 24.16, "RPBE": 24.79}, {"member": "O", "note": "Its own record lists a doubt.", "r²SCAN": 21.75, "r²SCAN+rVV10": 21.67, "PBEsol": 20.31, "RPBE": 21.85}, {"member": "F", "note": "The run in r²SCAN was stopped early, at 207 fs. Its own record lists a doubt.", "r²SCAN": 20.7, "r²SCAN+rVV10": 20.62, "PBEsol": 19.85, "RPBE": 21.3}, {"member": "Cl", "note": "The run in r²SCAN was stopped early, at 240 fs. Its own record lists a doubt.", "r²SCAN": 18.47, "r²SCAN+rVV10": 18.34, "PBEsol": 17.56, "RPBE": 19.07}, {"member": "Ar", "r²SCAN": 18.04, "r²SCAN+rVV10": 17.9, "PBEsol": 17.31, "RPBE": 18.79}, {"member": "Kr", "note": "Its own record lists a doubt.", "r²SCAN": 14.98, "r²SCAN+rVV10": 14.82, "PBEsol": 14.28, "RPBE": 15.79}, {"member": "Xe", "note": "Its own record lists a doubt.", "r²SCAN": 13.0, "r²SCAN+rVV10": 12.78, "PBEsol": 12.17, "RPBE": 13.71}], "agreement": {"margin": 0.2, "all methods": {"on_each_member's_sign": {"agree": 7, "disagree": 0}, "on_each_pair's_order": {"agree": 21, "disagree": 0}}, "r²SCAN+rVV10 against r²SCAN": {"on_each_member's_sign": {"agree": 7, "disagree": 0}, "on_each_pair's_order": {"agree": 21, "disagree": 0}, "mean_difference": -0.121, "mean_absolute_difference_as_percent_of_the_mean_size": 0.6, "mean_absolute_difference_in_changes_between_members_as_percent_of_their_mean_size": 1.5}, "PBEsol against r²SCAN": {"on_each_member's_sign": {"agree": 7, "disagree": 0}, "on_each_pair's_order": {"agree": 21, "disagree": 0}, "mean_difference": -0.85, "mean_absolute_difference_as_percent_of_the_mean_size": 4.5, "mean_absolute_difference_in_changes_between_members_as_percent_of_their_mean_size": 6.6}, "RPBE against r²SCAN": {"on_each_member's_sign": {"agree": 7, "disagree": 0}, "on_each_pair's_order": {"agree": 21, "disagree": 0}, "mean_difference": 0.53, "mean_absolute_difference_as_percent_of_the_mean_size": 2.8, "mean_absolute_difference_in_changes_between_members_as_percent_of_their_mean_size": 6.8}}}, {"quantity": "the lasting energy of the relaxed slab and of all that left it, in eV", "methods_and_checks": ["Single points in VASP on structures from one r²SCAN trajectory for each member, counted from the slab at rest and the projectile far away. All the methods share those structures, and what an impact leaves is partly chance, so their agreement doesn't make a jump between members a trend. No such energy has been checked against a measurement. The periodic cells are small, which can change what leaves and the damage. Such cells were tested against much larger ones with Ar, on a learned potential. Where either cell lost an atom off its top, both lost as many in about 70%. The counts of broken bonds differed by 28% of their mean. Bonds are judged by distance."], "members": [{"member": "H", "note": "No bond is left broken or new. Its own record lists a doubt."}, {"member": "O", "note": "Its own record lists a doubt.", "r²SCAN": 0.87, "r²SCAN+rVV10": 0.63, "PBEsol": 0.75, "RPBE": 2.02}, {"member": "F", "note": "The computing time ran out before the impact was over, so the slab wasn't relaxed. The run in r²SCAN was stopped early, at 207 fs. Its own record lists a doubt."}, {"member": "Cl", "note": "The computing time ran out before the impact was over, so the slab wasn't relaxed. The run in r²SCAN was stopped early, at 240 fs. Its own record lists a doubt."}, {"member": "Ar", "r²SCAN": 0.91, "r²SCAN+rVV10": 0.7, "PBEsol": 0.85, "RPBE": 2.06}, {"member": "Kr", "note": "The computing time ran out before the slab could be relaxed. Its own record lists a doubt."}, {"member": "Xe", "note": "Its own record lists a doubt.", "r²SCAN": 2.87, "r²SCAN+rVV10": 2.71, "PBEsol": 2.72, "RPBE": 3.09}], "agreement": {"margin": 0.3, "all methods": {"on_each_member's_sign": {"agree": 3, "disagree": 0}, "on_each_pair's_order": {"agree": 2, "disagree": 0, "too_close_to_tell": 1}}, "r²SCAN+rVV10 against r²SCAN": {"on_each_member's_sign": {"agree": 3, "disagree": 0}, "on_each_pair's_order": {"agree": 2, "disagree": 0, "too_close_to_tell": 1}, "mean_difference": -0.203, "mean_absolute_difference_as_percent_of_the_mean_size": 13.1, "mean_absolute_difference_in_changes_between_members_as_percent_of_their_mean_size": 4.0}, "PBEsol against r²SCAN": {"on_each_member's_sign": {"agree": 3, "disagree": 0}, "on_each_pair's_order": {"agree": 2, "disagree": 0, "too_close_to_tell": 1}, "mean_difference": -0.11, "mean_absolute_difference_as_percent_of_the_mean_size": 7.1, "mean_absolute_difference_in_changes_between_members_as_percent_of_their_mean_size": 4.5}, "RPBE against r²SCAN": {"on_each_member's_sign": {"agree": 3, "disagree": 0}, "on_each_pair's_order": {"agree": 2, "disagree": 0, "too_close_to_tell": 1}, "mean_difference": 0.84, "mean_absolute_difference_as_percent_of_the_mean_size": 54.2, "mean_absolute_difference_in_changes_between_members_as_percent_of_their_mean_size": 46.5}}}]}